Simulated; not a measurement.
{"formula": "Mn2Fe3V(PO4)6", "space_group": "R3", "property": "magnetic ground state among collinear orders", "method": {"name": "r²SCAN+U (U = 1.7 eV on Mn, 2.5 eV on Fe and 1 eV on V)", "program": "dft", "known_error": "On oxides and halides with a U in our tests, it told rightly whether a magnet has a net moment or is an antiferromagnet in 158 of 184, missed measured ordered moments by 0.3 μB on average, and gave an order to 10 of 11 that really have none. Its competing phases and elements may have used one too. Put on one zero, their energies agreed within 0.13 meV per atom in nine of ten, but about one magnetic run in fifty ended in another state."}, "notes": ["The moments are spins alone, and a site's is that within a sphere whose radius is about 0.4 of its atom's shortest bond.", "A label such as Mn1 counts that element's sites, in the structure's order.", "In our tests on oxides, the gap in r²SCAN with a U missed measured ones by 0.5 eV on average, and was about as often too wide as too narrow."], "caution": "Some of these results are doubtful; see the notes after them.", "values": {"magnetic_order": "ferrimagnetic", "kind_of_order_is_decided_in_this_method": true, "net_moment_μB_per_formula_unit": 5.0, "magnetisation_T": 0.13, "site_moments_μB": {"Mn1": 4.34, "Mn2": -4.31, "Fe1": -3.99, "Fe2": 4.02, "Fe3": 4.01, "V": 0.03, "O3": 0.03, "O4": -0.08, "O5": 0.09, "O6": 0.07, "O7": 0.04}, "list_of_orders": [{"order": "the ground state's order (spins opposed in all of the Fe3–Mn2 pairs at 2.97 Å, all of the Fe1–Mn1 pairs at 3.02 Å, all of the Fe2–Mn2 pairs at 3.06 Å and none of the Fe2–Mn1 pairs at 4.96 Å)", "energy_meV_per_magnetic_atom": -16.3}, {"order": "spins opposed in all of the Fe3–Mn2 pairs at 2.97 Å, none of the Fe1–Mn1 pairs at 3.02 Å, all of the Fe2–Mn2 pairs at 3.06 Å and all of the Fe2–Mn1 pairs at 4.96 Å", "energy_meV_per_magnetic_atom": -15.4}, {"order": "spins opposed in all of the Fe3–Mn2 pairs at 2.97 Å, all of the Fe1–Mn1 pairs at 3.02 Å, none of the Fe2–Mn2 pairs at 3.06 Å and all of the Fe2–Mn1 pairs at 4.96 Å", "energy_meV_per_magnetic_atom": -12.1}, {"order": "Fe opposed to Mn (spins opposed in all of the Fe3–Mn2 pairs at 2.97 Å, all of the Fe1–Mn1 pairs at 3.02 Å, all of the Fe2–Mn2 pairs at 3.06 Å and all of the Fe2–Mn1 pairs at 4.96 Å)", "energy_meV_per_magnetic_atom": -8.9}, {"order": "parallel spins", "energy_meV_per_magnetic_atom": 0}]}, "structure": {"cell": {"a": 8.555, "c": 20.865}, "sites": [["Mn", "3a", 0, 0, -0.0008], ["Mn", "3a", 0, 0, 0.4996], ["Fe", "3a", 0, 0, 0.144], ["Fe", "3a", 0, 0, 0.3528], ["Fe", "3a", 0, 0, 0.6418], ["V", "3a", 0, 0, 0.8515], ["P", "9b", 0.0411, 0.6706, 0.9141], ["P", "9b", 0.0409, 0.3727, 0.4135], ["O", "9b", 0.0074, 0.1834, 0.8071], ["O", "9b", 0.0116, 0.8379, 0.9157], ["O", "9b", 0.0285, 0.1903, 0.424], ["O", "9b", 0.1427, 0.6771, 0.8541], ["O", "9b", 0.1427, 0.6836, 0.9755], ["O", "9b", 0.1436, 0.4677, 0.3542], ["O", "9b", 0.1644, 0.6839, 0.2428], ["O", "9b", 0.167, 0.4793, 0.743]], "relaxed_in": "r²SCAN+U (U = 1.7 eV on Mn, 2.5 eV on Fe and 1 eV on V)", "starting_structure": "a calculated one from the Materials Project"}, "ground_state": {"method": "r²SCAN+U", "program": "dft", "energy_above_hull_meV_per_atom": 18}, "notes_on_the_results": {"notes": ["By their coarse meshes of k-points, the list's energies can be several meV off.", "Spins are opposed in all of the Fe3–Mn2 pairs at 2.97 Å and in all of the Fe1–Mn1 pairs at 3.02 Å.", "This is the lowest state found from 41 collinear starts. The list's distances and energies, per Mn or Fe atom, are from rougher runs with fewer k-points, on the structure relaxed from parallel spins. With the full k-points, and relaxed only where that promised a gain, this state lies 16.3 meV per Mn or Fe atom below parallel spins. Relaxing this order promised next to no gain, so its structure is the one to which the parallel start relaxed. The list leaves out further states, from −12.1 up."]}}